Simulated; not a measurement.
{"formula": "Ba4Zn3", "space_group": "I4/mmm", "property": "relaxed structure and formation energy", "method": {"name": "r²SCAN+rVV10", "program": "dft", "known_error": "On layered crystals in our tests, it missed measured formation enthalpies by 0.08 eV per atom and volumes by 1.9% on average. Its competing phases and elements may have used any of our builds. Put on one zero, their energies agreed within 0.13 meV per atom in nine of ten, but about one magnetic run in fifty ended in another state."}, "notes": ["A learned potential took the relaxation's first steps, and DFT finished it. No distortion of lower symmetry was looked for, except any that an order of spins or orbitals brings, so the crystal may be unstable against one.", "The hull is built from a list of measured and predicted phases of these elements, in the same method. Most of those were relaxed by a learned potential and then loosely by DFT, which in a few left the potential's cell as it was.", "The states at the Fermi level are averaged over about 0.1 eV.", "A label such as Ba1 counts that element's sites, in the structure's order.", "The formation energy is relative to bcc Ba and hcp Zn."], "caution": "Some of these results are doubtful; see the notes after them.", "values": {"formation_energy_eV_per_atom": -0.074, "energy_above_hull_meV_per_atom": 93, "cohesive_energy_eV_per_atom": 2.07, "band_gap_eV": 0.0, "states_at_fermi_level_per_eV_per_atom": 0.66, "unenhanced_sommerfeld_coefficient_mJ_per_K2_per_mol_of_atoms": 1.56, "density_g_per_cm3": 4.57, "volume_Å3_per_atom": 38.69, "magnetic_order": "none", "dimensions_of_bonding": 2, "is_polar": false, "nearest_neighbours_Å": {"Ba–Zn": 3.19}, "neighbours": {"Ba1": "5 Zn (1 at 3.19 and 4 at 3.36 Å) and 4 Ba at 4.09 Å", "Ba2": "4 Zn at 3.46 Å and 5 Ba (1 at 3.79 and 4 at 4.09 Å)", "Zn1": "8 Ba at 3.46 Å [cube]", "Zn2": "5 Ba (1 at 3.19 and 4 at 3.36 Å) and 4 Zn at 3.24 Å"}, "lowest_mixture_of_other_formulas": [{"formula": "Ba2Zn", "space_group": "I4/mmm", "share_of_atoms": 0.643, "formation_energy_eV_per_atom": -0.144, "structure_is_from": "the Materials Project"}, {"formula": "Ba2Zn3", "space_group": "Immm", "share_of_atoms": 0.357, "formation_energy_eV_per_atom": -0.208, "structure_is_from": "Alexandria"}], "energy_above_that_mixture_meV_per_atom": 93}, "structure": {"cell": {"a": 4.09, "c": 32.38}, "sites": [["Ba", "4e", 0, 0, 0.1743], ["Ba", "4e", 0, 0, 0.4415], ["Zn", "2a", 0, 0, 0], ["Zn", "4e", 0, 0, 0.2727]], "relaxed_in": "r²SCAN+rVV10", "before_relaxation": {"source": "a calculated one from the Alexandria database", "space_group": "I4/mmm", "cell": {"a": 4.172, "c": 32.371}, "sites": [["Ba", "4e", 0, 0, 0.1729], ["Ba", "4e", 0, 0, 0.4402], ["Zn", "2a", 0, 0, 0], ["Zn", "4e", 0, 0, 0.2736]]}}, "notes_on_the_results": {"notes": ["The strongest bonds, judged by their lengths, form layers, and the shortest contact between those is Ba–Ba at 4.73 Å.", "Another structure of this formula, one from Alexandria in space group R-3m, lies 33 meV per atom below the crystal. That structure has a formation energy of −0.107 eV per atom and 38.1 Å³ per atom, and is listed with 7 atoms in its primitive cell. On its own mesh of k-points, that structure's gap is zero in r²SCAN+rVV10.", "No lower state came from starting with parallel or opposed spins."]}, "run_times": {"relaxation_and_ground_state": ["The learned potential PET-MAD, first guess at the structure, which DFT may not use (7 atoms): 17 s on 4 vCPUs (AMD EPYC).", "r²SCAN+rVV10 single point, 8 runs (7 atoms): from 7 s (144 k-points, light settings) to 62 s (144 k-points, spin-polarised, light settings) on 4 vCPUs (Intel Xeon), summing to 4.1 min.", "r²SCAN+rVV10 single point, 2 runs (14 atoms, 72 k-points, spin-polarised, light settings): 16 to 26 s each on 16 vCPUs (Intel Xeon).", "r²SCAN+rVV10 relaxation, 2 runs (7 atoms): 16 s (243 k-points, 6 steps) and 21 s (324 k-points, 5 steps) on 16 vCPUs (Intel Xeon).", "r²SCAN+rVV10 single point with band energies (7 atoms, 200 k-points, bands at 103 k-points): 6 s on 16 vCPUs (AMD EPYC).", "Together these used 40 vCPU-minutes."]}}